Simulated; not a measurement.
{"formula": "Sc6Zr2O", "space_group": "C2/m", "property": "surface energy and work function", "of": {"face": "(0 0 1)", "termination": "half a plane of O, with 2 Sc at 1.28 Å beneath it as cut"}, "method": {"name": "r²SCAN on a slab", "program": "dft", "known_error": "In our r²SCAN tests on four faces of Fe and Ni, work functions were 0.25 to 1.0 eV too low, and Fe's mean surface energy matched measurement; other magnets' are untested."}, "notes": ["The slab was started in the crystal's magnetic order, and no other was tried at the face.", "The surface stress is rough: in our test on one face of a metal, it went from 0.8 to 1.9 N/m with the mesh and the thickness.", "The cut leaves half of one plane on each side, and a face that ends in a whole plane can have very different values.", "The cut breaks 37.1 Sc–Sc (3.01 to 3.61 Å) and 15.9 Sc–O (2.20 to 2.33 Å) bonds per nm², for the two new faces together.", "The slab is bare and stoichiometric. A learned potential (PET-OMat) chose its cut and starting positions, from which r²SCAN relaxed it. A reconstruction may have been missed, and no other thickness was tried."], "caution": "Some of these results are doubtful; see the notes after them.", "structure": {"cell": {"a": 11.775, "b": 3.207, "c": 10.168, "beta": 90.94}, "sites": [["Sc", "4i", 0.1676, 0, 0.1257], ["Sc", "4i", 0.4378, 0, 0.6221], ["Sc", "4i", 0.4341, 0, 0.1256], ["Zr", "4i", 0.1765, 0, 0.6227], ["O", "2a", 0, 0, 0]], "relaxed_in": "r²SCAN", "starting_structure": "a calculated one from the Alexandria database", "slab": {"atoms": 72, "thickness_A": 20.3, "surface_cell": {"a": 6.41, "b": 11.78, "gamma": 90.0}}}, "values": {"surface_energy_J_per_m2": 1.2, "work_function_eV": 3.44, "tensile_surface_stress_averaged_over_directions_N_per_m": -0.6, "outer_atoms_move_out_from_slab_middle_A": {"O": -0.3}}, "ground_state": {"method": "r²SCAN", "program": "dft", "energy_above_hull_meV_per_atom": 59, "magnetic_order": "antiferromagnetic"}, "notes_on_the_results": {"notes": ["The final run, on a finer mesh than the relaxation's, leaves forces of up to 0.13 eV/Å, so the moves are rough.", "Another cut of this face gives 1.35 J/m², as the mean of its two sides.", "The remaining notes are on the crystal's structure and ground state.", "DFT often gives a metal weak moments that the real one lacks, so this one's may not be real."]}, "run_times": {"this_property": ["The learned potential PET-OMat, first guess at the structure, which DFT may not use (18 atoms): 8 s on 4 vCPUs (Intel Xeon).", "The learned potential PET-OMat, screening and relaxations of candidate slabs, 4 runs: from 78 s (at most 131 atoms, 1 face) to 3.9 min (at most 96 atoms, 13 faces) on 16 vCPUs, summing to 9.2 min.", "r²SCAN relaxation in a fixed cell, 4 runs (spin-polarised, cell with vacuum): from 1.9 min (36 atoms, 24 k-points, 5 steps) to 27 min (72 atoms, 24 k-points, 13 steps) on 16 vCPUs (AMD EPYC), summing to 42 min.", "r²SCAN single point, 8 runs (spin-polarised): from 2.8 min (18 atoms, 595 k-points) to 16 min (72 atoms, 45 k-points, cell with vacuum) on 16 vCPUs, summing to 45 min.", "Together these used 26 vCPU-hours.", "These runs were for 4 cuts of its faces together."]}}